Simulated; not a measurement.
{"formula": "MnSc2S4", "space_group": "C2/m", "property": "electric field gradients and quadrupole couplings", "method": {"name": "r²SCAN", "program": "dft", "known_error": "In our tests on 74 crystals, none a known magnet or with a U, 83 quadrupole couplings lay typically 10% from the measured ones, but small ones can be far off, and in four salts with nearly degenerate d orbitals Fe's Mössbauer splittings were mostly 1.6 to 3 times too large."}, "notes": ["The gradients are for atoms at rest. Vzz is the tensor's principal value of largest size. A coupling is the size of eQVzz/h, for the isotope's tabulated quadrupole moment Q (Stone, IAEA, INDC(NDS)-0833, 2021). A site's number counts its element's sites in the structure's order.", "The gradients are those of the magnetic state, whose order, uneven filling of the orbitals or slight distortion can give a site a gradient or an asymmetry that the structure's symmetry forbids. Where it makes a site's atoms differ, the largest is given. An NQR line leaves out the hyperfine field of that order, which would split it.", "The remaining notes are on the crystal's structure and ground state.", "A non-collinear magnetic order, of which none was calculated, may be lower.", "r²SCAN can choose the wrong magnetic order, or give one to a crystal that really has none."], "caution": "Some of these results are doubtful; see the notes after them.", "values": {"sites": {"Mn": {"Vzz_1e21_V_per_m2": -2.17, "asymmetry": 0.3, "isotope": "55Mn", "quadrupole_coupling_size_MHz": 17.3, "highest_NQR_line_MHz": 5.1}, "Sc": {"Vzz_1e21_V_per_m2": -0.35, "asymmetry": 0.13, "Vzz_axis": "along c", "isotope": "45Sc", "quadrupole_coupling_size_MHz": 1.86, "highest_NQR_line_MHz": 0.398}, "S1": {"Vzz_1e21_V_per_m2": 2.63, "asymmetry": 0.81, "isotope": "33S", "quadrupole_coupling_size_MHz": 4.42, "highest_NQR_line_MHz": 2.44}, "S2": {"Vzz_1e21_V_per_m2": -3.24, "asymmetry": 0.27, "isotope": "33S", "quadrupole_coupling_size_MHz": 5.43, "highest_NQR_line_MHz": 2.75}}}, "structure": {"cell": {"a": 13.565, "b": 3.679, "c": 6.418, "beta": 117.73}, "sites": [["Mn", "2a", 0, 0, 0], ["Sc", "4i", 0.2681, 0, 0.2779], ["S", "4i", 0.1241, 0, 0.4402], ["S", "4i", 0.3662, 0, 0.0175]], "relaxed_in": "r²SCAN", "starting_structure": "a calculated one from the Alexandria database"}, "ground_state": {"method": "r²SCAN", "program": "dft", "energy_above_hull_meV_per_atom": 35, "magnetic_order": "antiferromagnetic"}, "notes_on_the_results": {"notes": ["Where the asymmetry is near 1, Vzz's sign and axis say little.", "The remaining notes are on the crystal's structure and ground state.", "The crystal lies 35 meV per atom above another structure of this formula, a measured one (COD 1532031) in space group Fd-3m.", "Without a U, the gap in r²SCAN of a compound with moments on an open d shell can be several times too narrow."]}, "run_times": {"this_property": ["r²SCAN single point with electric field gradients (14 atoms, 144 k-points, spin-polarised): 19 s on 16 vCPUs (AMD EPYC)."]}}